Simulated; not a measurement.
{"series": "Loss of X from Ge(CF3)X3 as a radical, in the gas", "what_changes": "the ligand X", "about": "These values are gathered from the members' own records, and the series may have further members that aren't given here. A pair of members is compared in the methods that have both. The methods disagree on it if two put it in opposite orders, each by more than any stated margin, and it's otherwise too close to tell if one is within that margin. Signs are counted likewise. A percentage is null where the mean size is within the margin. Agreement between methods doesn't show that they're right.", "quantities": [{"quantity": "the reaction's enthalpy at 298 K, in kJ/mol", "methods_and_checks": ["Single points, in Gaussian bases, on PBE0-D3(BJ) structures, with shared vibrational and spin–orbit terms. CCSD(T) is in a triple-zeta basis, with MP2's correction to quadruple zeta. A member may never have been made. The check that follows covers only the members that are marked as within it. On 36 measured main-group bond enthalpies (nearly all to H, halogens or alkyls, and none of them to Ga or In), ωB97M-V is off by a mean of 10 kJ/mol (3.1%), and passes the marks that were set beforehand."], "members": [{"member": "GeH3(CF3) (X = H)", "note": "It's within the check.", "ωB97M-V": 354.5, "PBE0-D3(BJ)": 344.6, "r²SCAN-D4": 346.3, "ωB97M(2)": 360.2, "CCSD(T)": 361.4}, {"member": "GeMe3(CF3) (X = Me)", "note": "It's within the check.", "ωB97M-V": 341.8, "PBE0-D3(BJ)": 333.1, "r²SCAN-D4": 315.7, "ωB97M(2)": 349.2, "CCSD(T)": 345.3}, {"member": "Ge(CF3)Cl3 (X = Cl)", "note": "It's within the check.", "ωB97M-V": 379.0, "PBE0-D3(BJ)": 374.3, "r²SCAN-D4": 371.3, "ωB97M(2)": 385.8, "CCSD(T)": 382.4}], "agreement": {"margin": 4.0, "all methods": {"on_each_member's_sign": {"agree": 3, "disagree": 0}, "on_each_pair's_order": {"agree": 3, "disagree": 0}}, "PBE0-D3(BJ) against ωB97M-V": {"on_each_member's_sign": {"agree": 3, "disagree": 0}, "on_each_pair's_order": {"agree": 3, "disagree": 0}, "mean_difference": -7.77, "mean_absolute_difference_as_percent_of_the_mean_size": 2.2, "mean_absolute_difference_in_changes_between_members_as_percent_of_their_mean_size": 14.0}, "r²SCAN-D4 against ωB97M-V": {"on_each_member's_sign": {"agree": 3, "disagree": 0}, "on_each_pair's_order": {"agree": 3, "disagree": 0}, "mean_difference": -14.0, "mean_absolute_difference_as_percent_of_the_mean_size": 3.9, "mean_absolute_difference_in_changes_between_members_as_percent_of_their_mean_size": 49.5}, "ωB97M(2) against ωB97M-V": {"on_each_member's_sign": {"agree": 3, "disagree": 0}, "on_each_pair's_order": {"agree": 3, "disagree": 0}, "mean_difference": 6.63, "mean_absolute_difference_as_percent_of_the_mean_size": 1.9, "mean_absolute_difference_in_changes_between_members_as_percent_of_their_mean_size": 4.6}, "CCSD(T) against ωB97M-V": {"on_each_member's_sign": {"agree": 3, "disagree": 0}, "on_each_pair's_order": {"agree": 3, "disagree": 0}, "mean_difference": 4.6, "mean_absolute_difference_as_percent_of_the_mean_size": 1.3, "mean_absolute_difference_in_changes_between_members_as_percent_of_their_mean_size": 9.4}}}, {"quantity": "the length of the bond that breaks, in Å", "methods_and_checks": ["Relaxed in PBE0-D3(BJ), in the DFT code. On 33 measured gas-phase bond lengths, PBE0-D3(BJ) is off by a mean of 0.009 Å (0.5%), and passes the marks that were set beforehand."], "members": [{"member": "GeH3(CF3) (X = H)", "PBE0-D3(BJ)": 1.521}, {"member": "GeMe3(CF3) (X = Me)", "PBE0-D3(BJ)": 1.941}, {"member": "Ge(CF3)Cl3 (X = Cl)", "PBE0-D3(BJ)": 2.115}]}]}